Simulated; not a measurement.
{"material": "amorphous Zn₃₈Ge₃₀W₂₀Ga₁₂ oxide", "nominal_atomic_percent": {"Ga": 4.35, "Ge": 10.87, "O": 63.77, "W": 7.25, "Zn": 13.77}, "how_its_cells_were_made": "The learned potential PET-MAD-S 1.6 cooled 6 melts of about 99 atoms (starting temperature 2900 to 3700 K) at 63 to 82 K/ps, with its pressure corrected to DFT's, to 45% of their starting temperature, and then to 300 K in a few ps. VASP, in r²SCAN+rVV10 without spin, then relaxed each glass's atoms and volume at 0 K. Springs kept the hot anions from pairing. So fast a quench leaves more disorder than a real glass has, and the composition may really crystallise or unmix.", "cells": 6, "density": {"method": "The volume that VASP's r²SCAN+rVV10 gave after the learned potential's quench.", "known_error": "It was 4% from the measured density (root mean square) in 45 oxide glasses and dense films.", "g_per_cm3": 5.36}, "thermal_conductivity": {"method": "Calculated by the harmonic theory of Allen and Feldman, in r²SCAN+rVV10 without spin, by our plane-wave PAW DFT code. That relaxed each cell's atoms again at its volume, to 0.003 eV/Å, and found its force constants by perturbation theory, at 500 eV and Γ. They were interpolated to 4×4×4 wavevectors, with the long-ranged forces of the Born charges. A mode's diffusivity sums its couplings to the others by the heat flux, and we gave that sum's delta function a Gaussian's standard deviation of 1 to 1.1 meV, which is four spacings of the lower half of the modes. The modes have Bose–Einstein statistics, and the structure is frozen at every temperature. Anharmonicity, the long free paths of sound waves, any electrons' heat and a film's interfaces are left out.", "known_error": "It usually reads low, and it failed its check on films. For about 55 bulk oxide glasses at room temperature, it gave a median 0.8 of the measured value, and 0.65 to 1.1 for eight in ten. About a quarter of those were measured as diffusivities, which we multiplied by our own heat capacities. For 19 oxide and nitride films the median was 0.8 too, but that range was 0.5 to 1.6, and it predicted the changes between one laboratory's films no better than assuming none. In–Zn and In–Ga–Zn oxides read 0.45 to 0.75, and no oxide of Hf or Zr could be checked. Other temperatures are nearly unchecked, and the cold values can be much lower still, as Si₃N₄'s was at 100 K.", "numerical_tests": "In tests on three to fourteen oxide cells each, other k-points, a higher cutoff or HSE06 moved the value at 300 K by under 2%. Twice the atoms moved Al₂O₃'s by 2%, and SiO₂'s by −1 ± 8%. VASP's force constants, with our own sum, agreed within 3% in two cells.", "cautions": ["Some of these results are doubtful; see the notes after them."], "at_300_k_w_per_m_k": 0.605, "its_standard_error_over_the_cells": 0.02, "by_cell_at_300_k_w_per_m_k": {"1": 0.562, "2": 0.632, "3": 0.562, "4": 0.675, "5": 0.602, "6": 0.598}, "thermal_diffusivity_at_300_k_mm2_per_s": 0.266, "by_temperature_w_per_m_k": {"100 K": 0.37, "150 K": 0.469, "200 K": 0.531, "250 K": 0.574, "300 K": 0.605, "400 K": 0.645, "500 K": 0.669, "600 K": 0.683}, "notes_on_the_results": {"cautions": ["In cells 4 and 5, some interpolated modes away from Γ are imaginary, and are left out."]}}, "minimum_thermal_conductivity": {"method": "Cahill and Pohl's formula, for comparison, with the speeds of sound from Voigt's averages of VASP's r²SCAN+rVV10 elastic constants. For those a learned potential proposed how the ions follow a strain.", "known_error": "For about 75 oxides and nitrides, the value at 300 K was a median 1.0 times the measured one, and 0.7 to 1.6 for eight in ten. Such cells' Young's moduli average about a fifth under the measured ones, so the speeds are probably a tenth low.", "longitudinal_and_transverse_speeds_km_per_s": [4.12, 2.18], "at_300_k_w_per_m_k": 0.77, "at_high_temperature_w_per_m_k": 0.83}, "thermodynamics": {"method": "Our harmonic sums over the same r²SCAN+rVV10 modes of our DFT code, at constant volume.", "known_error": "They weren't checked against measurements. They leave out anharmonicity, expansion, the glass transition and the configurational entropy.", "heat_capacity_j_per_g_k": {"100 K": 0.197, "150 K": 0.279, "200 K": 0.341, "250 K": 0.388, "300 K": 0.424, "400 K": 0.473, "500 K": 0.503, "600 K": 0.522}, "vibrational_entropy_at_300_k_j_per_k_and_mole_of_atoms": 21.2, "zero_point_energy_mev_per_atom": 71.3}, "vibrations": {"method": "Our sums over the same harmonic r²SCAN+rVV10 modes and Allen–Feldman diffusivities of our DFT code, with the cells pooled. A participation ratio is 1 where all atoms share a mode's energy equally.", "known_error": "They weren't checked against measurements. In four cells of various glasses, VASP's wavenumbers agreed within about 5 cm⁻¹ (root mean square). So small a cell describes the lowest band poorly, and overstates a localised mode's participation ratio.", "columns": ["per cent of the modes", "their mean diffusivity in mm²/s", "per cent of the conductivity at 300 K", "their mean participation ratio at Γ", "per cent of the infrared intensity at Γ, by the Born charges of every cell"], "by_wavenumber_per_cm": {"0 to 100": [12.2, 0.47, 29.0, 0.28, 1.0], "100 to 200": [19.7, 0.328, 31.5, 0.38, 4.4], "200 to 300": [16.7, 0.256, 19.4, 0.4, 9.2], "300 to 400": [12.8, 0.18, 9.4, 0.32, 9.3], "400 to 500": [8.9, 0.108, 3.4, 0.17, 9.5], "500 to 600": [7.2, 0.108, 2.3, 0.12, 12.1], "600 to 700": [4.0, 0.083, 0.8, 0.07, 10.8], "700 to 800": [6.8, 0.143, 1.8, 0.12, 21.7], "800 to 900": [7.1, 0.177, 1.9, 0.13, 16.6], "900 to 1000": [4.0, 0.093, 0.5, 0.08, 4.9], "1000 to 1100": [0.6, 0.013, 0.0, 0.03, 0.5]}}, "dielectric_response": {"method": "Perturbation theory in r²SCAN+rVV10 by our DFT code, on a shifted 2×2×2 mesh, with the ions' part from the harmonic modes at Γ. One soft mode can dominate that part in a cell, so these are medians over every cell.", "known_error": "These weren't themselves checked against measurements. In 356 oxide cells both constants were a median 2% above those of a method in VASP, whose static constant erred by about 25% against measured oxides. That one was 1.6 to 1.8 times too high for five of nine films with much La or Zr, and only 0.4 to 0.6 of the four highest measured constants, those of Nb₂O₅, SrTa₂O₆, LaLuO₃ and a bismuth borate.", "electronic_dielectric_constant": 3.43, "static_dielectric_constant": 11.4, "mean_born_charges_e": {"Ga": 3.09, "Ge": 3.44, "O": -1.84, "W": 4.76, "Zn": 2.28}}, "run_times": ["r²SCAN+rVV10 relaxation, perturbation theory with a field and Allen–Feldman sums in our DFT code, 6 runs (97 to 102 atoms): 549 to 693 s each on 16 vCPUs (AMD EPYC)."]}